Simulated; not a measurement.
{"material": "amorphous SiO₂/largely crystalline HfO₂ with an oxide layer of 50% Ge and 50% Sr, at 3.6×10¹⁴ cations/cm²", "family": "thinner and thicker dipole layers between amorphous silica and largely crystalline hafnia", "design": {"dopant": "Sr", "codopant": "Ge", "share": 50, "cations": 4}, "added_cations_1e14_per_cm2": {"Ge": 1.81, "Sr": 1.81}, "method": "Learned potentials made this structure. NEP89 quenched the two films, and PET-MAD relaxed them, and then, with every mass set to 25 u, melted the middle of the stack at 5000 K, held it at 3200 K for 4.5 ps, cooled it to 1400 K in 9 ps and then to 100 K, and relaxed it. r²SCAN at 500 eV (PAW, Γ point, dipole correction) then relaxed it for up to 12 steps, towards 0.12 eV/Å. Atoms tagged 0 stayed where the potentials put them, and those tagged 2 moved as one body. The undoped stacks' and crystalline oxides' values were calculated beforehand in the DFT code, with the same PAW files. A threshold shift is the vacuum step of a blank, which is the same stack with a layer of HfO₂, less this stack's. The blank's layer has as many cations as this one. What HSE06 adds to the blank is taken from a blank with eight. No cell was tested for whether bonds still join the silica to the hafnia.", "check_against_measurements": "At this dose the method failed its check. With La, Al and Y, mean shifts from the blank were 0.165 V off, where predicting no shift gives 0.166, though the three came out in the measured order. From the stack with no layer, which wasn't the check's zero, they were 0.05 V off. The measured values were interpolated or scaled from other doses, and the other elements and quantities are unchecked at this one. No measured shift was compared for Ge. Measured with Sr alone, in other stacks: the most negative of five caps of unknown dose (Kirsch et al., Applied Physics Letters, 2008), whose shifts were 0.25 to 0.6 V in size (Sivasubramani et al., VLSI Symposium 2007).", "limits": "There is no silicon channel, gate metal or fixed charge, and the layer was put at the interface by hand. The potentials have no explicit long-range electrostatics. PET-MAD's energies favour large dipoles more than r²SCAN's do, so it probably exaggerates differences between layers. The slab's free faces can set its gap. The melt's height is fixed by an assumed volume for each oxide, which the added thickness mostly repeats.", "note": "This is one small glass. Its step scatters from glass to glass by 0.6 to 1.2 V, depending on the layer, so only the mean of many is a prediction. A state's shares are as the DFT code divides it among the atoms, and another division would give other shares.", "zero_of_the_shifts": "The blank only adds HfO₂ to HfO₂, which should shift nothing, yet its vacuum step lies 0.21 ± 0.05 V from that of the stack with no layer, for an unknown cause. So the zero of these shifts is unsure by about that much, and those from the blank were mostly more negative than the measured ones.", "threshold_shift_of_all_cells_V": {"mean": -0.44, "standard_error": 0.072, "cells": 128, "mean_from_the_stack_with_no_layer": -0.226}, "r2SCAN": {"vacuum_step_hafnia_less_silica_eV": -1.334, "slab_gap_eV": 3.99, "highest_filled_state_shares": {"Si": 0.0, "O": 0.95, "Hf": 0.04, "Sr": 0.0, "Ge": 0.0}, "lowest_empty_state_shares": {"Si": 0.05, "O": 0.56, "Hf": 0.01, "Sr": 0.02, "Ge": 0.36}, "threshold_shift_V": -0.491, "largest_force_left_eV_per_angstrom": 0.1, "dopants": {"Ge": {"effective_coordination_number": 3.48, "oxygen_bond_angstrom": 1.72, "share_of_its_oxygens_on_Si": 0.43, "share_of_its_oxygens_on_Hf": 0.43}, "Sr": {"effective_coordination_number": 5.64, "oxygen_bond_angstrom": 2.595, "share_of_its_oxygens_on_Si": 0.36, "share_of_its_oxygens_on_Hf": 0.82}}, "Si_O_Si_bridges": 42, "oxygens_on_one_Si": 12, "O_O_bonds": 0}, "structure_from_the_learned_potentials": {"cell_angstrom": [10.5, 10.5, 28.0], "elements": "Si O Si O O O O O O Si O O Si O O O Si O O O Si O O O Si O O O O O Si O Si Si Si Si Si Si O O O O O Si Si O O O Si O O Si O Si Si O O Si O Si O O O O Si O O O O O Si O O Hf O O O O O O O O Hf Hf O Hf O O Hf O O O O O O O O O Hf Hf Hf Hf Hf Hf Hf O Hf O O O O O Hf Hf Hf Hf O O O Hf O O O Hf O O O Hf O O O O O Hf Hf O O O O Hf O Hf O O O Sr O Ge O Sr O Ge O O", "tags": "0010100110000100011111110000010100001110001101101101011001100100011011102112212211121121212121122212121112211112112122112222112222121221121212211111111111", "positions_angstrom": [[4.132, 8.754, 6.006], [2.688, 8.373, 5.304], [9.184, 10.284, 12.489], [7.721, 10.191, 6.367], [6.106, 7.473, 11.436], [3.812, 10.216, 6.614], [1.936, 1.716, 6.124], [1.769, 2.86, 10.487], [2.116, 8.982, 15.428], [5.612, 3.394, 6.718], [0.353, 2.418, 8.214], [10.269, 0.332, 6.72], [8.254, 7.881, 8.541], [9.306, 2.948, 10.404], [8.756, 3.938, 7.976], [3.432, 5.638, 8.424], [9.342, 2.672, 8.808], [2.515, 0.224, 13.377], [9.71, 5.734, 14.51], [5.449, 4.901, 10.816], [0.054, 4.397, 14.333], [5.917, 5.918, 13.484], [7.855, 3.437, 12.841], [1.753, 6.391, 10.42], [0.407, 1.832, 6.676], [3.043, 1.366, 8.394], [9.001, 9.326, 8.524], [4.945, 4.82, 6.294], [0.233, 7.231, 5.625], [2.067, 8.568, 12.068], [9.237, 6.753, 6.064], [3.481, 7.933, 9.882], [8.638, 3.799, 6.349], [2.546, 6.866, 9.049], [3.883, 5.871, 6.869], [1.753, 7.31, 6.151], [2.796, 7.403, 11.275], [7.95, 3.153, 14.474], [4.293, 2.51, 10.336], [9.83, 2.774, 5.848], [2.514, 5.866, 5.974], [5.71, 3.415, 8.322], [0.22, 10.383, 11.96], [1.822, 10.174, 12.04], [7.04, 8.724, 6.148], [5.426, 6.273, 16.749], [7.049, 1.917, 15.017], [8.46, 1.379, 8.33], [5.547, 3.47, 9.977], [8.421, 1.109, 12.025], [4.424, 7.41, 6.894], [7.733, 7.641, 11.482], [5.634, 8.903, 5.344], [5.369, 6.106, 11.982], [8.121, 2.581, 11.484], [9.16, 6.843, 7.687], [8.917, 5.226, 5.636], [2.918, 1.764, 9.957], [8.175, 7.264, 9.983], [3.354, 1.25, 6.825], [6.888, 8.104, 7.67], [8.296, 9.116, 11.831], [7.098, 3.296, 6.052], [4.581, 2.198, 6.314], [8.854, 0.055, 7.48], [2.563, 0.412, 10.791], [6.802, 2.669, 10.578], [1.863, 7.658, 7.771], [8.355, 6.624, 12.521], [0.461, 4.13, 12.725], [2.596, 10.484, 15.018], [8.114, 7.74, 5.401], [9.185, 1.49, 22.642], [6.852, 1.635, 17.116], [5.603, 3.286, 16.948], [6.376, 1.488, 22.692], [9.186, 4.992, 22.639], [7.388, 8.276, 14.889], [1.446, 3.239, 20.88], [3.942, 8.489, 22.643], [7.964, 8.468, 19.034], [8.174, 6.445, 16.804], [1.827, 5.053, 17.083], [10.48, 10.237, 22.268], [4.152, 0.193, 15.451], [4.306, 3.29, 18.576], [3.936, 1.495, 22.638], [8.339, 5.008, 18.992], [7.814, 1.49, 21.169], [5.258, 1.247, 18.339], [3.977, 6.738, 20.683], [0.576, 3.62, 17.865], [9.192, 8.491, 22.642], [2.206, 10.283, 17.634], [5.511, 4.985, 18.911], [3.933, 4.993, 22.643], [6.375, 4.988, 22.693], [3.971, 3.246, 20.683], [6.845, 4.976, 17.281], [5.23, 6.739, 22.269], [9.183, 10.028, 18.513], [2.565, 4.99, 21.167], [9.364, 3.04, 18.651], [9.197, 6.908, 18.462], [4.325, 6.75, 18.449], [6.696, 3.24, 20.879], [10.483, 6.739, 22.264], [3.355, 3.573, 12.886], [7.868, 10.389, 16.777], [7.967, 1.411, 19.011], [2.839, 1.706, 19.078], [9.222, 3.238, 20.685], [7.811, 6.319, 14.396], [1.618, 1.77, 17.417], [7.813, 4.99, 21.168], [3.971, 10.164, 18.588], [9.225, 10.238, 20.685], [1.127, 4.99, 22.69], [8.132, 3.185, 17.163], [1.459, 8.351, 17.348], [1.126, 1.488, 22.696], [6.382, 8.491, 22.694], [6.7, 10.238, 20.876], [5.226, 3.24, 22.266], [9.857, 8.912, 16.635], [5.032, 8.658, 17.922], [6.701, 6.741, 20.882], [5.233, 10.238, 22.267], [1.45, 10.24, 20.88], [3.976, 10.236, 20.686], [0.452, 6.438, 17.589], [9.226, 6.741, 20.682], [3.036, 3.282, 16.975], [2.569, 8.491, 21.169], [2.562, 1.49, 21.169], [2.801, 8.316, 19.058], [2.924, 5.008, 18.924], [1.452, 6.741, 20.874], [1.399, 4.493, 15.21], [10.476, 3.238, 22.269], [0.072, 8.622, 18.897], [7.818, 8.49, 21.17], [1.133, 8.488, 22.692], [2.894, 6.835, 16.92], [9.573, 3.128, 14.742], [4.779, 8.161, 15.381], [10.35, 1.223, 18.224], [8.597, 9.381, 15.49], [7.271, 4.488, 15.15], [4.332, 2.692, 14.835], [1.721, 1.271, 15.516], [1.936, 3.607, 12.039], [9.264, 10.211, 14.113], [3.783, 6.541, 12.194]]}, "structure_after_r2SCAN": {"cell_angstrom": [10.5, 10.5, 28.0], "elements": "Si O Si O O O O O O Si O O Si O O O Si O O O Si O O O Si O O O O O Si O Si Si Si Si Si Si O O O O O Si Si O O O Si O O Si O Si Si O O Si O Si O O O O Si O O O O O Si O O Hf O O O O O O O O Hf Hf O Hf O O Hf O O O O O O O O O Hf Hf Hf Hf Hf Hf Hf O Hf O O O O O Hf Hf Hf Hf O O O Hf O O O Hf O O O Hf O O O O O Hf Hf O O O O Hf O Hf O O O Sr O Ge O Sr O Ge O O", "tags": "0010100110000100011111110000010100001110001101101101011001100100011011102112212211121121212121122212121112211112112122112222112222121221121212211111111111", "positions_angstrom": [[4.132, 8.754, 6.006], [2.688, 8.373, 5.304], [9.204, 10.177, 12.408], [7.721, 10.191, 6.367], [6.1, 7.38, 11.465], [3.812, 10.216, 6.614], [1.936, 1.716, 6.124], [1.817, 2.753, 10.491], [2.182, 8.679, 15.274], [5.612, 3.394, 6.718], [0.353, 2.418, 8.214], [10.269, 0.332, 6.72], [8.254, 7.881, 8.541], [9.326, 2.92, 10.402], [8.756, 3.938, 7.976], [3.432, 5.638, 8.424], [9.342, 2.672, 8.808], [2.511, 0.109, 13.3], [9.738, 5.491, 14.447], [5.446, 4.822, 10.796], [0.063, 4.144, 14.274], [5.915, 5.769, 13.466], [7.866, 3.325, 12.81], [1.748, 6.341, 10.395], [0.407, 1.832, 6.676], [3.043, 1.366, 8.394], [9.001, 9.326, 8.524], [4.945, 4.82, 6.294], [0.233, 7.231, 5.625], [2.028, 8.46, 12.061], [9.237, 6.753, 6.064], [3.489, 7.891, 9.914], [8.638, 3.799, 6.349], [2.546, 6.866, 9.049], [3.883, 5.871, 6.869], [1.753, 7.31, 6.151], [2.786, 7.311, 11.283], [7.97, 2.917, 14.414], [4.339, 2.401, 10.347], [9.83, 2.774, 5.848], [2.514, 5.866, 5.974], [5.71, 3.415, 8.322], [0.219, 10.284, 11.825], [1.815, 10.066, 11.966], [7.04, 8.724, 6.148], [5.485, 5.95, 16.654], [7.072, 1.66, 14.903], [8.46, 1.379, 8.33], [5.561, 3.393, 9.968], [8.446, 1.016, 11.978], [4.424, 7.41, 6.894], [7.727, 7.54, 11.476], [5.634, 8.903, 5.344], [5.361, 6.001, 11.971], [8.142, 2.492, 11.447], [9.16, 6.843, 7.687], [8.917, 5.226, 5.636], [2.96, 1.67, 9.962], [8.138, 7.216, 9.957], [3.354, 1.25, 6.825], [6.888, 8.104, 7.67], [8.267, 9.024, 11.799], [7.098, 3.296, 6.052], [4.581, 2.198, 6.314], [8.854, 0.055, 7.48], [2.599, 0.29, 10.736], [6.829, 2.594, 10.539], [1.863, 7.658, 7.771], [8.375, 6.497, 12.476], [0.468, 3.924, 12.668], [2.615, 10.211, 14.912], [8.114, 7.74, 5.401], [9.282, 1.138, 22.53], [6.912, 1.322, 17.016], [5.665, 2.973, 16.858], [6.474, 1.135, 22.58], [9.283, 4.64, 22.527], [7.473, 8.041, 14.81], [1.544, 2.886, 20.768], [4.039, 8.136, 22.531], [8.056, 8.141, 18.923], [8.217, 6.161, 16.727], [1.882, 4.724, 16.986], [10.578, 9.885, 22.156], [4.174, -0.071, 15.321], [4.368, 2.96, 18.463], [4.034, 1.143, 22.526], [8.416, 4.665, 18.885], [7.911, 1.137, 21.057], [5.317, 0.908, 18.212], [4.075, 6.386, 20.571], [0.637, 3.296, 17.777], [9.289, 8.138, 22.53], [2.288, 9.941, 17.527], [5.576, 4.655, 18.822], [4.031, 4.64, 22.531], [6.472, 4.636, 22.581], [4.068, 2.893, 20.571], [6.908, 4.664, 17.207], [5.328, 6.387, 22.156], [9.267, 9.7, 18.391], [2.662, 4.638, 21.055], [9.422, 2.707, 18.537], [9.281, 6.572, 18.366], [4.383, 6.424, 18.33], [6.794, 2.887, 20.767], [10.58, 6.387, 22.152], [3.411, 3.498, 12.873], [7.97, 10.12, 16.658], [8.023, 1.083, 18.895], [2.928, 1.355, 18.976], [9.32, 2.886, 20.573], [7.848, 6.082, 14.338], [1.675, 1.438, 17.351], [7.91, 4.637, 21.056], [4.04, 9.823, 18.48], [9.322, 9.885, 20.572], [1.224, 4.637, 22.578], [8.195, 2.862, 17.045], [1.531, 8.026, 17.197], [1.223, 1.136, 22.584], [6.48, 8.138, 22.582], [6.797, 9.886, 20.764], [5.323, 2.887, 22.154], [9.967, 8.661, 16.486], [5.085, 8.333, 17.772], [6.798, 6.388, 20.77], [5.33, 9.885, 22.155], [1.547, 9.887, 20.768], [4.073, 9.884, 20.573], [0.508, 6.116, 17.441], [9.323, 6.388, 20.57], [3.092, 2.94, 16.861], [2.666, 8.138, 21.056], [2.66, 1.137, 21.057], [2.882, 7.969, 18.944], [2.993, 4.672, 18.81], [1.55, 6.389, 20.762], [1.422, 4.194, 15.123], [10.574, 2.886, 22.157], [0.148, 8.283, 18.75], [7.915, 8.137, 21.058], [1.23, 8.135, 22.579], [2.955, 6.501, 16.789], [9.591, 2.869, 14.658], [4.795, 7.818, 15.24], [10.43, 0.896, 18.183], [8.697, 9.144, 15.362], [7.29, 4.242, 15.097], [4.416, 2.385, 14.722], [1.669, 0.919, 15.47], [1.984, 3.476, 12.048], [9.34, 10.038, 14.02], [3.779, 6.449, 12.201]]}, "run_times": ["melt and quench of 2 cells with the learned potential PET-MAD, 64 runs (154 atoms): 1,842 to 5,367 s each on 4 vCPUs (AMD EPYC, Intel Xeon).", "r²SCAN relaxation, 128 runs (154 atoms): 109 to 813 s each on 16 vCPUs (AMD EPYC, Intel Xeon).", "HSE06 single point, 4 runs (154 atoms): 447 to 645 s each on 16 vCPUs (AMD EPYC)."]}